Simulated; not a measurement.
{"formula": "Sr2UP3", "space_group": "C2/m", "property": "magnetic ground state among collinear orders", "method": {"name": "r²SCAN+rVV10", "program": "dft", "known_error": "On compounds of Ce, Yb and the actinides in our tests, it told rightly whether a magnet has a net moment or is an antiferromagnet in 29 of 41, and gave moments to 30 of 43 that have no magnetic order. Its competing phases and elements may have used any of our builds. Put on one zero, their energies agreed within 0.13 meV per atom in nine of ten, but about one magnetic run in fifty ended in another state."}, "notes": ["The moments are spins alone, and a site's is that within a sphere whose radius is about 0.4 of its atom's shortest bond.", "The values with spin–orbit coupling rest on a further run, with no atom moved and the spins started along c. All the others leave it out. A small change in an actinide's spin doesn't show that the coupling matters little.", "A partly filled 5f shell has several states in r²SCAN, and a calculation can end in one that is up to 0.1 eV per atom above the lowest, with another gap and another ranking of the magnetic orders.", "The moments on uranium are the spins alone, without the orbital moment, which opposes the spin and is usually as large or larger. The real moments on uranium, and their order, may be quite different, or they may vanish.", "The fillings of the 5f orbitals in these states weren't compared, so some of the difference between them may not be a coupling of the spins.", "With spin–orbit coupling a gap in r²SCAN+rVV10 is usually too narrow, so it needn't be nearer the real one than the gap without."], "caution": "Some of these results are doubtful; see the notes after them.", "structure": {"cell": {"a": 7.275, "b": 12.601, "c": 7.334, "beta": 109.43}, "sites": [["Sr", "2a", 0, 0, 0], ["Sr", "2d", 0, 0.5, 0.5], ["Sr", "4g", 0, 0.3389, 0], ["U", "4h", 0, 0.1675, 0.5], ["P", "4i", 0.2122, 0, 0.7175], ["P", "8j", 0.2461, 0.1808, 0.2828]], "relaxed_in": "r²SCAN+rVV10", "starting_structure": "a calculated one from the Alexandria database"}, "values": {"magnetic_order": "antiferromagnetic", "kind_of_order_is_decided_in_this_method": true, "net_moment_μB_per_formula_unit": 0.0, "site_moments_μB": {"U": [1.52, -1.52]}, "with_spin_orbit": {"sizes_of_spin_moments_μB": {"U": 1.36}}, "without_it_on_the_same_k_points": {"sizes_of_spin_moments_μB": {"U": 1.52}}, "list_of_orders": [{"order": "the ground state's order (spins opposed in all of the U–U pairs at 4.19 Å, all at 4.22 Å and half at 7.33 Å)", "energy_meV_per_magnetic_atom": -41}, {"order": "spins opposed in all of the U–U pairs at 4.19 Å, none at 4.22 Å and half at 7.33 Å", "energy_meV_per_magnetic_atom": -29}, {"order": "spins opposed in half of the U–U pairs at 4.19 Å, all at 4.22 Å and 1/4 at 7.33 Å", "energy_meV_per_magnetic_atom": -29}, {"order": "spins opposed in half of the U–U pairs at 4.19 Å, all at 4.22 Å and 3/4 at 7.33 Å", "energy_meV_per_magnetic_atom": -26}, {"order": "parallel spins", "energy_meV_per_magnetic_atom": 0}]}, "ground_state": {"method": "r²SCAN+rVV10", "program": "dft", "energy_above_hull_meV_per_atom": 0}, "notes_on_the_results": {"notes": ["By their coarse meshes of k-points, the list's energies can be several meV off.", "Spins are opposed in all of the U–U pairs at 4.19 Å and in all at 4.22 Å. The spins form alternating (010) layers, 2.1 to 4.2 Å apart.", "This is the lowest state found from 14 collinear starts. The list's distances and energies, per U, are from rougher runs with fewer k-points, on the structure relaxed from parallel spins. With the full k-points, and relaxed only where that promised a gain, this state lies 41 meV per U below parallel spins. Relaxing this order promised next to no gain, so its structure is the one to which the parallel start relaxed. The list leaves out further states, from −16.3 up.", "At its size, the gap in r²SCAN+rVV10 is typically 20 to 40% too narrow, by our tests, and can be under half the real one."]}}